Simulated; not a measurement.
{"formula": "Ag2HPO4", "space_group": "P3_112", "property": "electronic permittivity and Born charges", "method": {"name": "HSE06 perturbation theory, with the ions held, on the structure from r²SCAN", "program": "dft", "known_error": "In our tests of HSE06 on 19 crystals without moments, the electronic permittivity was typically 2% from the measured one, and at worst 35% too low, but no tested crystal was molecular or hydrogen-bonded."}, "notes": ["The indices and the reflectance, at normal incidence, hold well below the gap and above the vibrations, and the polarisability is by Clausius and Mossotti's relation. A single permittivity is a mean over directions, and the single index and the reflectance follow from the mean electronic permittivity. The principal indices are listed lowest first, and the birefringence is their spread.", "Tensors have x along a and y in the plane of a and b, and a Born tensor is that of the atom at its site's listed position, with a row for each direction of the field. An element's sites are numbered in the structure's order.", "The remaining notes are on the crystal's structure and ground state.", "r²SCAN puts Cu's and Ag's filled d levels too high, so such a compound's gap is typically 0.8 to 1.5 eV too narrow, and can close."], "caution": "Some of these results are doubtful; see the notes after them.", "structure": {"cell": {"a": 6.319, "c": 8.628}, "sites": [["Ag", "3a", 0.0695, 0.9305, "1/3"], ["Ag", "3a", 0.8003, 0.1997, "1/3"], ["H", "3b", 0.352, 0.648, "5/6"], ["P", "3a", 0.4923, 0.5077, "1/3"], ["O", "6c", 0.1778, 0.4687, 0.8819], ["O", "6c", 0.4065, 0.1466, 0.7466]], "relaxed_in": "r²SCAN", "starting_structure": "a measured one from the Crystallography Open Database"}, "values": {"electronic_permittivity": 3.25, "refractive_index": 1.8, "principal_refractive_indices": [1.801, 1.801, 1.805], "birefringence": 0.004, "reflectance_below_the_gap": 0.082, "electronic_polarisability_Å3_per_formula_unit": 10.2, "electronic_permittivity_tensor": [[3.24, 0, 0], [0, 3.24, 0], [0, 0, 3.26]], "born_charges_e": [{"site": "Ag1", "mean": 1.3, "tensor": [[1.26, 0.23, -0.09], [0.23, 1.52, -0.16], [-0.04, -0.07, 1.12]]}, {"site": "Ag2", "mean": 1.3, "tensor": [[1.14, -0.01, -0.08], [-0.01, 1.13, -0.14], [-0.04, -0.07, 1.63]]}, {"site": "H", "mean": 1.16, "tensor": [[0.82, 0.9, -0.42], [0.9, 1.85, -0.72], [-0.62, -1.07, 0.83]]}, {"site": "P", "mean": 3.51, "tensor": [[3.42, 0.27, 0.13], [0.27, 3.73, 0.23], [0.09, 0.15, 3.38]]}, {"site": "O1", "mean": -1.88, "tensor": [[-1.89, -0.17, 0.69], [-0.12, -1.92, 0.13], [0.87, 0.35, -1.84]]}, {"site": "O2", "mean": -1.75, "tensor": [[-2.12, 0.48, 0.54], [0.17, -1.5, -0.32], [0.41, -0.37, -1.64]]}]}, "measured": ["Measured on Ag2HPO4 (phase not stated): refractive index 1.7983 (at 589 nm, least principal value).", "Measured on Ag2HPO4 (phase not stated): refractive index 1.7983 (single crystal, at 589 nm, along c, hexagonal, relative to air).", "Measured on Ag2HPO4 (phase not stated): refractive index 1.8036 (at 589 nm, greatest principal value)."], "ground_state": {"method": "r²SCAN", "program": "dft", "energy_above_hull_meV_per_atom": 4, "magnetic_order": "none"}, "notes_on_the_results": {"notes": ["The structure's stability wasn't tested in HSE06. In r²SCAN a vibration at Γ is imaginary, at 644i cm⁻¹."]}, "run_times": {"this_property": ["HSE06 single point (24 atoms, 18 k-points): 28 s on 16 vCPUs (AMD EPYC).", "HSE06 DFPT permittivity and Born charges with their ground state (24 atoms, 18 k-points, further k-points of its own for the field's response): 99 s on 16 vCPUs (AMD EPYC).", "Together these used 34 vCPU-minutes."]}}